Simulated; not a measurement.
{"reaction": "Cu(acac)(C2H4) → Cu(acac) + C2H4", "what": "Loss of C2H4 from (acetylacetonato)(ethylene)copper as a neutral molecule, in the gas", "ligands": {"acac": "acetylacetonato", "C2H4": "ethylene"}, "about": "Each species is calculated as one uncharged molecule in vacuum, in its lowest form found, whatever its form in a real solid, liquid or vapour. Molecules are chosen to fill series, and some have never been made.", "series": ["Loss of L from Cu(acac)L as a neutral molecule, in the gas", "Loss of C2H4 from Cu(C2H4)Z as a neutral molecule, in the gas"], "method": {"program": "The DFT code, in Gaussian basis sets, with all electrons and scalar relativity (X2C).", "structures": "Shapes, conformers and spins were searched with the learned potential OrbMol-v2. The lowest few of each spin were then relaxed in PBE0-D3(BJ), which also gave the harmonic vibrations. That used x2c-TZVPPall on C and H, and the energies' basis on other atoms.", "energies": "Single points on those structures, each with a search for lower electronic states, in x2c-TZVPPall (quadruple zeta from K on) with added diffuse functions, and with no counterpoise correction. Open shells are unrestricted, and so is a singlet where that lowers it. Each species has the spin that is lowest in ωB97M-V, which is the main method. ωB97M(2) is a double hybrid. Its second-order term can fail badly for a partly filled d shell, above all in the first row.", "CCSD(T)": "On restricted Hartree–Fock orbitals, in x2c-TZVPPall, plus MP2's change on going to x2c-QZVPPall with added diffuse functions. Hf to Hg instead have cc-pwCVTZ-PP and cc-pwCVQZ-PP, with core potentials. The valence is correlated, with any shells just under it, and the rest is frozen. It isn't extrapolated to a complete basis.", "thermal_terms": "An ideal gas at 1 bar, of rigid rotors with PBE0-D3(BJ)'s unscaled harmonic vibrations. The entropy of modes under about 100 cm⁻¹ is damped by Grimme's formula. Only one conformer counts, so entropies and free energies of floppy molecules are rough. All the methods share these terms, and the spin–orbit shift.", "charges_and_bond_orders": "Intrinsic charges and spin populations come from the DFT code's own form of intrinsic atomic orbitals, and bond orders are Wiberg–Mayer indices in similar orbitals.", "spin_orbit_coupling": "Only degenerate radicals' first-order lowering is counted, from their PBE0 orbitals, or for a free atom from the DFT code's built-in PBE atom."}, "check_against_measurements": "On 25 measured binding enthalpies of neutral ligands (mostly CO on transition metals, and amines and ethers on group 13), ωB97M-V is off by a mean of 13 kJ/mol (12%), and misses the marks that were set beforehand. Its changes between like molecules are 52% off, and 23 of the 27 clear ones have the right sign. The other methods' mean errors are PBE0-D3(BJ) 14% (a miss), r²SCAN-D4 17% (a miss), ωB97M(2) 27% (a miss), CCSD(T) 9.9% on 18. CCSD(T)'s leaves out 2 cases with a free Cu atom or opposed spins, withheld by a rule made after this check showed that such values can be far off.", "check_of_the_search": "Of 139 random reactions that were searched again, with 2.5 times the effort and other random starts, 0 of 263 species and 2 of 32 saddles came out over 4 kJ/mol lower. The largest fall in a barrier was 41 kJ/mol (13%). The reaction enthalpies moved by a mean of 0.1 kJ/mol (0.04%). That leaves out 1 whose repeat hadn't ended.", "products_less_reactants": {"enthalpy_at_298_K_kJ_per_mol": {"ωB97M-V": 146.2, "PBE0-D3(BJ)": 162.0, "r²SCAN-D4": 195.9, "ωB97M(2)": 171.6, "CCSD(T)": 162.6}, "agreement": "The 5 values agree on its sign. They span 50 kJ/mol, or 34% of ωB97M-V's.", "its_parts_kJ_per_mol": {"ωB97M-V electronic energy": 152.3, "spin–orbit shift": 0.0, "PBE0-D3(BJ) zero-point energy": -8.2, "heating to 298 K": 2.2}, "PBE0-D3(BJ)_entropy_at_298_K_J_per_mol_K": 162, "ωB97M-V_Gibbs_energy_at_1_bar_kJ_per_mol": {"298 K": 98, "500 K": 65, "700 K": 32}, "D3(BJ)_dispersion's_part_of_PBE0's_value_kJ_per_mol": 8.0}, "the_broken_bond_in_PBE0-D3(BJ)": {"ligand": "C2H4", "binds": "by 2 of its 2 possible donor atoms", "distances_Å": {"Cu–C": [1.963, 1.964]}, "sum_of_those_bonds'_orders": 0.84, "ligand's_intrinsic_charge_e": -0.23, "ligand's_Bader_charge_e": -0.08, "electronic_energy_to_part_the_unrelaxed_fragments_kJ_per_mol": 207, "their_relaxation_afterwards_kJ_per_mol": {"the rest": -16, "the ligand": -23}}, "ceilings_on_the_rate": {"method": "A rough ceiling, as no path was searched: the equilibrium constant, times the rate at which the two products would rejoin if every collision of hard spheres 5 Å across did so, and at most kT/h. A barrier to rejoining, a change of spin or the need to line up makes the real rate lower, perhaps by powers of ten. It's the forward rate alone, in the high-pressure limit, so a small molecule at a reactor's pressure can be far slower, and a surface far faster. The rates aren't checked against measurements, and an error of 10 kJ/mol changes one 8-fold at 300 °C. The methods share their entropies, whose error can be tenfold too, and isn't in the spread.", "200 °C": {"log10_of_the_rate_per_s": {"ωB97M-V": 2.3, "PBE0-D3(BJ)": 0.5, "r²SCAN-D4": -3.2, "ωB97M(2)": -0.5, "CCSD(T)": 0.5}, "spread_across_methods_in_powers_of_ten": 5.5, "in_ωB97M-V": {"set_by": "the products' parting", "ΔH_kJ_per_mol": 144, "log10_of_the_prefactor_of_exp(−ΔH/RT)_per_s": 18.2}}, "300 °C": {"log10_of_the_rate_per_s": {"ωB97M-V": 5.1, "PBE0-D3(BJ)": 3.6, "r²SCAN-D4": 0.5, "ωB97M(2)": 2.8, "CCSD(T)": 3.6}, "spread_across_methods_in_powers_of_ten": 4.5, "in_ωB97M-V": {"set_by": "the products' parting", "ΔH_kJ_per_mol": 143, "log10_of_the_prefactor_of_exp(−ΔH/RT)_per_s": 18.1}}, "400 °C": {"log10_of_the_rate_per_s": {"ωB97M-V": 7.0, "PBE0-D3(BJ)": 5.8, "r²SCAN-D4": 3.2, "ωB97M(2)": 5.0, "CCSD(T)": 5.7}, "spread_across_methods_in_powers_of_ten": 3.9, "in_ωB97M-V": {"set_by": "the products' parting", "ΔH_kJ_per_mol": 141, "log10_of_the_prefactor_of_exp(−ΔH/RT)_per_s": 18.0}}}, "species": [{"species": "Cu(acac)(C2H4)", "name": "(acetylacetonato)(ethylene)copper", "formula": "C7H11CuO2", "spin": "singlet", "starts_relaxed": {"by the learned potential": 48, "by DFT, until clearly higher": 1}, "in_PBE0-D3(BJ)": {"bonds_to_the_centre": [{"ligand": "acac", "count": 1, "binds": "by 2 of its 2 possible donor atoms", "distances_Å": {"Cu–O": [1.917, 1.917]}, "sum_of_those_bonds'_orders": 0.45, "ligand's_intrinsic_charge_e": -0.71}, {"ligand": "C2H4", "count": 1, "binds": "by 2 of its 2 possible donor atoms", "distances_Å": {"Cu–C": [1.963, 1.964]}, "sum_of_those_bonds'_orders": 0.84, "ligand's_intrinsic_charge_e": -0.23}], "angles_degrees": {"C2H4–Cu–O": [131], "O–Cu–O": [97]}, "centre's_charge_e": {"intrinsic": 0.94, "Bader": 0.78}, "dipole_moment_D": 0.21, "highest_filled_level_eV": -6.43, "orbital_gap_eV": 5.51, "zero_point_energy_kJ_per_mol": 437.9, "entropy_at_298_K_J_per_mol_K": 447, "strongest_harmonic_infrared_bands_[cm⁻¹,km/mol]": [[1451, 200], [1471, 77], [1511, 184], [1573, 432], [1653, 570]], "atoms_Å": "Cu 0.000 0.000 0.000; C 0.532 -1.770 3.749; C 0.835 -1.042 2.471; O -0.148 -0.897 1.687; C 2.140 -0.591 2.245; C 2.579 0.100 1.109; C 4.020 0.513 1.024; O 1.866 0.422 0.114; H 1.405 -1.872 4.391; H 0.140 -2.761 3.511; H -0.253 -1.235 4.286; H 2.872 -0.793 3.013; H 4.073 1.597 0.906; H 4.594 0.216 1.900; H 4.466 0.071 0.131; C -1.731 0.027 -0.927; C -0.762 0.662 -1.684; H -2.017 -0.999 -1.131; H -2.427 0.595 -0.319; H -0.265 0.149 -2.501; H -0.674 1.743 -1.688"}}, {"species": "Cu(acac)", "name": "(acetylacetonato)copper", "formula": "C5H7CuO2", "spin": "singlet", "spins_tried": ["singlet", "triplet"], "starts_relaxed": {"by the learned potential": 30, "by DFT, until clearly higher": 2}, "in_PBE0-D3(BJ)": {"bonds_to_the_centre": [{"ligand": "acac", "count": 1, "binds": "by 2 of its 2 possible donor atoms", "distances_Å": {"Cu–O": [1.877, 1.877]}, "sum_of_those_bonds'_orders": 0.59, "ligand's_intrinsic_charge_e": -0.72}], "angles_degrees": {"O–Cu–O": [115]}, "centre's_charge_e": {"intrinsic": 0.71, "Bader": 0.69}, "dipole_moment_D": 0.89, "highest_filled_level_eV": -5.9, "orbital_gap_eV": 4.65, "zero_point_energy_kJ_per_mol": 295.5, "entropy_at_298_K_J_per_mol_K": 389, "strongest_harmonic_infrared_bands_[cm⁻¹,km/mol]": [[1438, 440], [1470, 78], [1496, 187], [1552, 335], [1607, 384]], "atoms_Å": "Cu 0.000 0.000 0.000; C -3.545 -0.303 1.868; C -2.378 0.107 1.014; O -1.358 -0.647 1.123; C -2.526 1.251 0.203; C -1.638 1.881 -0.692; C -2.121 3.107 -1.413; O -0.445 1.539 -0.979; H -4.401 0.359 1.760; H -3.230 -0.323 2.913; H -3.837 -1.321 1.603; H -3.492 1.729 0.281; H -1.451 3.939 -1.186; H -3.139 3.381 -1.148; H -2.060 2.933 -2.489"}}, {"species": "C2H4", "name": "ethylene", "formula": "C2H4", "smiles": "C=C", "spin": "singlet"}], "run_times": ["search over shapes, conformers and spins, with the learned potential OrbMol-v2, 3 runs (6 to 21 atoms): 14 to 193 s each on 4 vCPUs (AMD EPYC).", "PBE0-D3(BJ) relaxations and vibrations, in the DFT code, 2 runs (15 to 21 atoms): 197 to 302 s each on 8 vCPUs (AMD EPYC).", "single points in four functionals, with PBE0's charges and bond orders, in the DFT code, 2 runs (15 to 21 atoms): 118 to 237 s each on 8 vCPUs (AMD EPYC).", "PBE0-D3(BJ) relaxations and vibrations, in the DFT code (6 atoms): 10 s on 4 vCPUs (AMD EPYC).", "single points in four functionals, with PBE0's charges and bond orders, in the DFT code (6 atoms): 17 s on 4 vCPUs (AMD EPYC).", "CCSD(T) in a triple-zeta basis, and MP2 in a quadruple-zeta one, in the DFT code (21 atoms): 28 s on one H200.", "CCSD(T) in a triple-zeta basis, and MP2 in a quadruple-zeta one, in the DFT code (15 atoms): 225 s on 16 vCPUs (AMD EPYC).", "CCSD(T) in a triple-zeta basis, and MP2 in a quadruple-zeta one, in the DFT code (6 atoms): 5 s on 4 vCPUs (AMD EPYC).", "PBE0-D3(BJ) single points of the two unrelaxed fragments, in the DFT code (15 atoms): 23 s on 8 vCPUs (AMD EPYC)."]}